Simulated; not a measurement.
{"formula": "Ba3Y3MgSe8", "space_group": "R-3m", "property": "relaxed structure and formation energy", "method": {"name": "r²SCAN+rVV10", "program": "dft"}, "notes": ["A learned potential took the relaxation's first steps, and DFT finished it. No distortion of lower symmetry was looked for, except any that an order of spins or orbitals brings, so the crystal may be unstable against one.", "The hull is built from a list of measured and predicted phases of these elements, in the same method. Most of those were relaxed by a learned potential and then loosely by DFT, which in a few left the potential's cell as it was.", "In our tests the cohesive energies of 22 transition metals missed by 0.4 eV per atom on average, and a compound carries its elements' errors in proportion.", "The states at the Fermi level are averaged over about 0.1 eV.", "A label such as Se1 counts that element's sites, in the structure's order.", "The formation energy is relative to bcc Ba, hcp Y (ferromagnetic in r²SCAN+rVV10, unlike the real metal; the moments lower that metal by about 40 meV per Y atom), hcp Mg and trigonal Se.", "Our list of phases has no other structure of this formula, so none was compared."], "structure": {"cell": {"a": 8.344, "c": 22.294}, "sites": [["Ba", "9d", 0.5, 0, 0.5], ["Y", "9e", 0.5, 0, 0], ["Mg", "3a", 0, 0, 0], ["Se", "6c", 0, 0, 0.2618], ["Se", "18h", 0.1648, 0.8352, 0.0693]], "relaxed_in": "r²SCAN+rVV10", "before_relaxation": {"source": "a calculated one from the Alexandria database", "space_group": "R-3m", "cell": {"a": 8.436, "c": 22.495}, "sites": [["Ba", "9d", 0.5, 0, 0.5], ["Y", "9e", 0.5, 0, 0], ["Mg", "3a", 0, 0, 0], ["Se", "6c", 0, 0, 0.2619], ["Se", "18h", 0.1647, 0.8353, 0.0688]]}}, "values": {"formation_energy_eV_per_atom": -2.128, "energy_above_hull_meV_per_atom": 77, "cohesive_energy_eV_per_atom": 5.0, "band_gap_eV": 0.0, "states_at_fermi_level_per_eV_per_atom": 0.21, "unenhanced_sommerfeld_coefficient_mJ_per_K2_per_mol_of_atoms": 0.5, "density_g_per_cm3": 4.95, "volume_Å3_per_atom": 29.87, "magnetic_order": "none", "dimensions_of_bonding": 3, "is_polar": false, "nearest_neighbours_Å": {"Mg–Se": 2.84, "Y–Se": 2.87, "Ba–Se": 3.21}, "neighbours": {"Ba": "6 Se (2 at 3.21 and 4 at 3.23 Å) [BaSe₆ octahedron, angles 79 to 101°]", "Y": "6 Se (4 at 2.87 and 2 at 2.89 Å) [YSe₆ octahedron, angles 86 to 94°]", "Mg": "6 Se at 2.84 Å [MgSe₆ octahedron, angles 87 to 93°]", "Se1": "3 Y at 2.89 Å and 3 Ba at 3.21 Å", "Se2": "1 Mg at 2.84 Å, 2 Y at 2.87 Å and 2 Ba at 3.23 Å"}, "lowest_mixture_of_other_formulas": [{"formula": "BaY2Se4", "space_group": "Pnma", "share_of_atoms": 0.7, "formation_energy_eV_per_atom": -2.323, "structure_is_from": "the Materials Project"}, {"formula": "Ba2MgSe3", "space_group": "Pnma", "share_of_atoms": 0.2, "formation_energy_eV_per_atom": -2.096, "structure_is_by_analogy": true}, {"formula": "BaSe", "space_group": "Fm-3m", "share_of_atoms": 0.067, "formation_energy_eV_per_atom": -2.395, "structure_is_from": "the Materials Project"}, {"formula": "Mg", "share_of_atoms": 0.033}], "energy_above_that_mixture_meV_per_atom": 77}, "notes_on_the_results": {"notes": ["Through its 6 Se, Ba shares edges with 4 Ba, 4 Y and 2 Mg, and corners with 6 Y. Through its 6 Se, Y shares edges with 4 Ba, 4 Y and 2 Mg, and corners with 6 Ba. Through its 6 Se, Mg shares edges with 6 Ba and 6 Y.", "No lower state came from starting with parallel spins.", "Its Fermi level lies about 0.6 eV above a gap of about 1.5 eV, with 1 electron between them for every 15 atoms."], "on_the_method": {"known_error": "On compounds with a large volume per atom in our tests, it missed measured formation enthalpies by 0.06 eV per atom and volumes by 1.7% on average. Its competing phases and elements may have used any of our builds. Put on one zero, their energies agreed within 0.13 meV per atom in nine of ten, but about one magnetic run in fifty ended in another state."}}, "run_times": {"relaxation_and_ground_state": ["The learned potential PET-MAD, first guess at the structure, which DFT may not use (15 atoms): 14 s on 4 vCPUs (Intel Xeon).", "r²SCAN+rVV10 single point, 2 runs (15 atoms): 31 s (108 k-points, light settings) and 41 s (25 k-points, spin-polarised) on 4 vCPUs (Intel Xeon).", "r²SCAN+rVV10 single point, 3 runs (15 atoms): from 7 s (6×6×6 k-mesh) to 11 s (108 k-points, spin-polarised, light settings) on 16 vCPUs (AMD EPYC), summing to 25 s.", "r²SCAN+rVV10 relaxation (15 atoms, 108 k-points, 5 steps): 9 s on 16 vCPUs (AMD EPYC).", "r²SCAN+rVV10 single point with band energies (15 atoms, 100 k-points, bands at 65 k-points): 16 s on 16 vCPUs (Intel Xeon).", "Together these used 19 vCPU-minutes."]}}